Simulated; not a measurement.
{"formula": "MgAg2Au9", "space_group": "P4/mmm", "property": "plasma frequency and Fermi velocity", "method": {"name": "r²SCAN", "program": "The DFT code and BoltzTraP2 26.3.1", "known_error": "In our tests on 28 metals, its plasma frequencies missed the measured ones by 13% in the median and were mostly too high, most of all in the magnets Fe and FeSn, at 1.7 and 2.6 times the measured."}, "notes": ["BoltzTraP2 interpolated the bands from 4224 irreducible k-points. The sums over the Fermi surface are at 300 K, without spin–orbit coupling. The plasma frequency is Drude's, unscreened. All electrons are taken to have one mean free path λ, which isn't calculated. Correlations that make electrons heavier are left out."], "structure": {"cell": {"a": 4.118, "c": 12.286}, "sites": [["Mg", "1a", 0, 0, 0], ["Ag", "2g", 0, 0, 0.3337], ["Au", "1c", 0.5, 0.5, 0], ["Au", "2e", 0, 0.5, 0.5], ["Au", "2h", 0.5, 0.5, 0.3325], ["Au", "4i", 0, 0.5, 0.1641]], "relaxed_in": "r²SCAN", "starting_structure": "a calculated one from the Alexandria database"}, "values": {"plasma_frequency_eV": 7.42, "rms_fermi_velocity_1e5_m_per_s": 11.5, "resistivity_times_mean_free_path_1e-16_ohm_m2": 10.6, "lowest_plasma_frequency_eV": 7.2, "highest_plasma_frequency_eV": 7.52, "resistivity_times_mean_free_path_along_best_axis_1e-16_ohm_m2": 10.4, "resistivity_times_mean_free_path_along_worst_axis_1e-16_ohm_m2": 11.0}, "ground_state": {"method": "r²SCAN", "program": "dft", "energy_above_hull_meV_per_atom": 1, "magnetic_order": "none"}, "notes_on_the_results": {"notes": ["The plasma frequency is 7.52 eV in the ab plane and 7.20 along c, with a root mean square of 7.42. On their own k-mesh, these sums have 0.28 states per eV and atom at the Fermi level.", "The resistivity times λ is 10.4 × 10⁻¹⁶ Ω m² in the ab plane and 11.0 along c, with a harmonic mean of 10.6."]}, "run_times": {"this_property": ["r²SCAN single point with band energies (12 atoms, 200 k-points, bands at 50 k-points): 25 s on 4 vCPUs (AMD EPYC).", "r²SCAN single point with band energies, 17 runs (12 atoms, 200 k-points): from 14 s (bands at 105 k-points) to 36 s (bands at 704 k-points) on 16 vCPUs (AMD EPYC), summing to 7.5 min.", "BoltzTraP2, band interpolation and Boltzmann transport, 5 runs (12 atoms, 8 bands): from 14 s (243 irreducible k-points) to 26 s (1,598 irreducible k-points) on 4 vCPUs (Intel Xeon), summing to 92 s.", "BoltzTraP2, band interpolation and Boltzmann transport (12 atoms, 8 bands, 4,224 irreducible k-points): 1.7 min on 32 vCPUs (Intel Xeon).", "Together these used 3.0 vCPU-hours."]}}